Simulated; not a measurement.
{"formula": "Mg2VN3", "space_group": "Cmc2_1", "property": "band gap", "method": {"name": "HSE06, without phonons or spin–orbit coupling, but for the values that name the coupling", "program": "dft", "known_error": "In our tests on 150 semiconductors to which it gave 1 to 4 eV, HSE06 missed the measured gap by 0.3 eV on average, and was up to about 1 eV too narrow in ionic ones."}, "notes": ["HSE06's band edges were sought on its k-mesh, at points where the ground state's bands lie at or near their edges, and where its own levels pointed to a narrower gap. So a place that symmetry doesn't fix is usually taken from those bands, and is only rough.", "Coordinates of k are in the reciprocal axes of the conventional cell."], "structure": {"cell": {"a": 9.849, "b": 5.788, "c": 5.05}, "sites": [["Mg", "8b", 0.1648, 0.1661, 0], ["V", "4a", 0, 0.3361, 0.4943], ["N", "4a", 0, 0.3641, 0.1296], ["N", "8b", 0.1484, 0.1839, 0.5824]], "relaxed_in": "r²SCAN", "starting_structure": "a calculated one from the Materials Project"}, "values": {"band_gap_eV": 3.06, "gap_type": "indirect", "valence_top_at": "near k = (0.06, 0.03, 0.47)", "conduction_bottom_at": "zone-boundary point k = (1, 0, 0)", "least_direct_gap_eV": 3.42, "least_direct_gap_at": "near k = (1, 0.07, 0)", "band_gap_with_spin_orbit_eV": 3.06}, "ground_state": {"method": "r²SCAN", "program": "dft", "energy_above_hull_meV_per_atom": 0, "band_gap_eV": 2.2, "magnetic_order": "none"}, "notes_on_the_results": {"notes": ["Spin–orbit coupling doesn't change the gap in r²SCAN on this structure, and so is taken not to change HSE06's."]}, "run_times": {"this_property": ["HSE06 single point with band energies (12 atoms, 64 k-points, bands at 4 k-points): 17 s on 16 vCPUs (AMD EPYC).", "r²SCAN+SOC single point with band energies (12 atoms, 72 k-points, with a search for the band edges over many further k-points): 19 s on 16 vCPUs (AMD EPYC).", "Together these used 9.6 vCPU-minutes.", "Of these, the runs added for a study of the band edges with spin–orbit coupling (methods run: r²SCAN+SOC) used 5.1 vCPU-minutes.", "A calculation may also rest on runs that weren't added for it."]}}